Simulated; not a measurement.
{"formula": "V3Al", "space_group": "P4/mmm", "property": "relaxed structure and formation energy", "method": {"name": "r²SCAN", "program": "dft", "known_error": "On magnetic metals in our tests, it missed measured formation enthalpies by 0.08 eV per atom and volumes by 2% on average. Its competing phases and elements may have used any of our builds. Put on one zero, their energies agreed within 0.13 meV per atom in nine of ten, but about one magnetic run in fifty ended in another state."}, "notes": ["A learned potential took the relaxation's first steps, and DFT finished it. No distortion of lower symmetry was looked for, except any that an order of spins or orbitals brings, so the crystal may be unstable against one.", "In our tests the cohesive energies of 22 transition metals missed by 0.4 eV per atom on average, and a compound carries its elements' errors in proportion.", "The states at the Fermi level are averaged over about 0.1 eV.", "A label such as V1 counts that element's sites, in the structure's order.", "The formation energy is relative to bcc V and fcc Al.", "r²SCAN can give a metal moments that are too large, or that the real one lacks, and can choose the wrong order.", "r²SCAN's large moments on V made several metals' volumes over 5% too large in our tests."], "values": {"formation_energy_eV_per_atom": -0.215, "energy_above_hull_meV_per_atom": 63, "cohesive_energy_eV_per_atom": 4.62, "band_gap_eV": 0.0, "states_at_fermi_level_per_eV_per_atom": 0.41, "unenhanced_sommerfeld_coefficient_mJ_per_K2_per_mol_of_atoms": 0.96, "density_g_per_cm3": 5.26, "volume_Å3_per_atom": 14.2, "magnetic_order": "antiferromagnetic", "kind_of_order_is_decided_in_this_method": true, "net_moment_μB_per_formula_unit": 0.0, "dimensions_of_bonding": 3, "is_polar": false, "nearest_neighbours_Å": {"V–Al": 2.64, "V–V": 2.64}, "neighbours": {"V1": "10 V (8 at 2.64 and 2 at 3.17 Å) and 4 Al at 2.99 Å", "V2": "10 V (4 at 2.64, 4 at 2.99 and 2 at 3.17 Å) and 4 Al at 2.64 Å", "Al": "12 V (8 at 2.64 and 4 at 2.99 Å)"}, "shortest_distances_of_other_pairs_Å": {"Al–Al": 3.17}, "lowest_mixture_of_other_formulas": [{"formula": "V13Al3", "space_group": "Amm2", "share_of_atoms": 0.8, "formation_energy_eV_per_atom": -0.181, "structure_is_by_analogy": true}, {"formula": "VAl", "space_group": "P2_1/m", "share_of_atoms": 0.2, "formation_energy_eV_per_atom": -0.351, "structure_is_from": "OQMD"}], "energy_above_that_mixture_meV_per_atom": 0}, "measured": ["Measured on V3Al (phase not stated): band gap 0 eV (a metal, no gap)."], "structure": {"cell": {"a": 4.235, "c": 3.167}, "sites": [["V", "1a", 0, 0, 0], ["V", "2e", 0, 0.5, 0.5], ["Al", "1c", 0.5, 0.5, 0]], "relaxed_in": "r²SCAN", "before_relaxation": {"source": "a calculated one from the Alexandria database", "space_group": "P4/mmm", "cell": {"a": 4.118, "c": 3.271}, "sites": [["V", "1a", 0, 0, 0], ["V", "2e", 0, 0.5, 0.5], ["Al", "1c", 0.5, 0.5, 0]]}}, "notes_on_the_results": {"notes": ["The hull is built from a list of measured and predicted phases of these elements, in the same method. Most of those were relaxed by a learned potential and then loosely by DFT, which in a few left the potential's cell as it was. Where a further search of such a phase's structure and magnetic order ended lower and lowers the hull, that result counts.", "The crystal lies 63 meV per atom above another structure of this formula, one from our own calculations in space group Fm-3m. That structure has a formation energy of −0.278 eV per atom and 14.2 Å³ per atom, and is listed with 4 atoms in its primitive cell. On its own mesh of k-points, that structure's gap is 0.6 eV in r²SCAN (a full calculation may find another magnetic order, and a gap that differs by about 1 eV)."]}, "run_times": {"relaxation_and_ground_state": ["The learned potential PET-OMat, first guess at the structure, which DFT may not use (4 atoms): 12 s on 4 vCPUs (AMD EPYC).", "r²SCAN single point, 16 runs: from 5 s (4 atoms, 768 k-points, light settings) to 42 s (8 atoms, 810 k-points, spin-polarised) on 4 vCPUs, summing to 4.1 min.", "r²SCAN relaxation, 3 runs (4 atoms, 686 k-points): from 9 s (6 steps) to 35 s (spin-polarised, 6 steps) on 4 vCPUs, summing to 67 s.", "r²SCAN relaxation, 2 runs: 10 s (4 atoms, 3,584 k-points, 5 steps) and 10 s (8 atoms, 384 k-points, spin-polarised, 6 steps) on 16 vCPUs.", "r²SCAN single point (4 atoms, 768 k-points, spin-polarised, light settings): 21 s on 4 vCPUs (Intel Xeon).", "r²SCAN single point with band energies (8 atoms, 810 k-points, bands at 186 k-points, spin-polarised): 7 s on 16 vCPUs (AMD EPYC).", "Together these used 30 vCPU-minutes."]}}